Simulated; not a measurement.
{"formula": "Cu2NiSn", "space_group": "Fm-3m", "property": "relaxed structure and ground state", "method": {"name": "r²SCAN", "program": "ABINIT 10.8.3", "in_general": "The crystal is relaxed with density functional theory in ABINIT, a plane-wave PAW code, using r²SCAN, a meta-GGA functional, with spin. DFT starts from a learned potential's guess (PET-MAD or PET-OMat) where that lies near the starting structure, and from the starting structure too where the guess goes far. A few collinear magnetic orders are tried wherever a moment survives, and the relaxation keeps the starting symmetry unless such an order lowers it. All this is at 0 K, for perfectly ordered crystals, without zero-point energy, spin–orbit coupling, a Hubbard U or long-range dispersion forces. ABINIT's PAW files are the JTH set, which was made with PBE.", "caveats": ["Grey tin, the reference for Sn, really lies about 0.02 eV per atom below white tin, the metal (Mehl et al., arXiv:2010.07168), and r²SCAN makes that 0.13. So a metal's formation energy can be about 0.1 eV too high for each Sn atom, as our fit to measured intermetallics also finds, with a wide scatter. That changes its energy above competing phases only as far as elemental Sn is one of those competing phases."]}, "notes": ["Grey tin, the reference for Sn, really lies about 0.02 eV per atom below white tin, the metal (Mehl et al., arXiv:2010.07168), and r²SCAN makes that 0.13. So a metal's formation energy can be about 0.1 eV too high for each Sn atom, as our fit to measured intermetallics also finds, with a wide scatter. That changes its energy above competing phases only as far as elemental Sn is one of those competing phases."], "structure": {"cell": {"a": 6.004}, "sites": [["Cu", "8c", 0.25, 0.25, 0.25], ["Ni", "4a", 0, 0, 0], ["Sn", "4b", 0.5, 0.5, 0.5]], "relaxed_in": "r²SCAN", "starting_structure": "a calculated one from the Materials Project", "before_relaxation": {"space_group": "Fm-3m", "cell": {"a": 6.051}, "sites": [["Cu", "8c", 0.25, 0.25, 0.25], ["Ni", "4a", 0, 0, 0], ["Sn", "4b", 0.5, 0.5, 0.5]]}}, "values": {"volume_Å3_per_atom": 13.53, "density_g_per_cm3": 9.35, "formation_energy_eV_per_atom": 0.073, "band_gap_eV": 0.0, "magnetic_order": "none"}, "notes_on_the_results": {"notes": ["Relaxed Cu₂NiSn: space group Fm-3m, 4 atoms in the primitive cell, 13.53 Å³ per atom, 9.35 g/cm³", "Neighbours: Cu has 4 Sn at 2.60 Å, 4 Ni at 2.60 Å and 6 Cu at 3.00 Å. Ni has 8 Cu at 2.60 Å and 6 Sn at 3.00 Å. Sn has 8 Cu at 2.60 Å and 6 Ni at 3.00 Å.", "Formation energy: 0.073 eV per atom, from fcc Cu (space group Fm-3m), ferromagnetic fcc Ni (space group Fm-3m) and grey Sn (space group Fd-3m).", "Magnetism: no moments. No lower state came from starting with parallel or opposed spins.", "Band gap (r²SCAN): none, so it is a metal. The density of states at the Fermi level, averaged over about 0.1 eV, is 0.40 per eV per atom."]}, "run_times": {"this_calculation": ["The learned potential PET-OMat, first guess at the structure, which DFT may not use (4 atoms): 7 s on 4 vCPUs (Intel Xeon).", "ABINIT, r²SCAN single point, 8 runs (light settings): from 50 s (4 atoms, 432 k-points) to 15 min (8 atoms, 256 k-points, spin-polarised) on 16 vCPUs, summing to 33 min.", "The learned potential PET-OMat, finite-difference Hessian to precondition DFT's relaxation, 2 runs (4 atoms): 7 to 8 s each on 4 vCPUs (Intel Xeon).", "ABINIT, r²SCAN relaxation, 2 runs (4 atoms, 2 steps): 2.6 min (7×7×7 k-mesh) and 9.2 min (2,000 k-points) on 16 vCPUs.", "ABINIT, r²SCAN single point with band energies (4 atoms, 9×9×9 k-mesh, bands at 83 k-points): 5.5 min on 16 vCPUs (Intel Xeon).", "Together these used 14 vCPU-hours."]}}